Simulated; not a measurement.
{"formula": "Cs3GeSe3", "space_group": "C2/c", "property": "band gap under pressure", "method": {"name": "r²SCAN+rVV10, from cells of slightly less and more volume with the shape and atoms relaxed, at 0 K", "program": "dft", "known_error": "In our tests of r²SCAN on nine mostly stiff crystals without moments, the gap's dE/d ln V was on average 1.0 eV from the measured one and its dE/dP 7 meV per GPa, though a soft crystal's error per GPa can be many times that."}, "notes": ["The remaining notes are on the crystal's structure and ground state.", "The gap in r²SCAN+rVV10 is typically 20 to 30% too narrow, by our tests."], "structure": {"cell": {"a": 16.25, "b": 13.386, "c": 9.551, "beta": 96.98}, "sites": [["Cs", "4e", 0, 0.0785, 0.25], ["Cs", "4e", 0, 0.4013, 0.25], ["Cs", "8f", 0.0951, 0.3096, 0.6254], ["Cs", "8f", 0.2144, 0.0306, 0.678], ["Ge", "8f", 0.1785, 0.2581, 0.0412], ["Se", "8f", 0.0866, 0.1392, 0.9255], ["Se", "8f", 0.1256, 0.421, 0.9801], ["Se", "8f", 0.1849, 0.2325, 0.2897]], "relaxed_in": "r²SCAN+rVV10", "starting_structure": "a measured one from the Crystallography Open Database"}, "values": {"gap_slope_with_pressure_meV_per_GPa": 86.4, "gap_slope_with_log_volume_eV": -1.27, "least_direct_gap_slope_with_log_volume_eV": -1.26, "hydrostatic_bulk_modulus_GPa": 14.7}, "ground_state": {"method": "r²SCAN+rVV10", "program": "dft", "energy_above_hull_meV_per_atom": 0, "band_gap_eV": 2.04, "magnetic_order": "none"}, "notes_on_the_results": {"notes": ["With 2% less and more volume (steps of 0.02 in ln V), and the shape and atoms relaxed, the pressure changes by +0.32 and −0.26 GPa, which is a bulk modulus of 14.7 GPa. Each 1% of volume changes a by 0.18%, b by 0.40% and c by 0.41%, and the angles too.", "The r²SCAN+rVV10 gap changes by +26 meV when squeezed and by −24 meV when stretched, so dE/d ln V is −1.27 eV and dE/dP is 86.4 meV per GPa.", "The least direct gap changes by +26 meV when squeezed and by −24 meV when stretched, so its dE/d ln V is −1.26 eV and its dE/dP is 86.0 meV per GPa."]}, "run_times": {"this_property": ["r²SCAN+rVV10 relaxation in a fixed cell, 9 runs (28 atoms, 48 k-points): from 18 s (1 step) to 76 s (5 steps) on 16 vCPUs, summing to 6.8 min.", "r²SCAN+rVV10 single point with band energies, 3 runs (28 atoms, 12 k-points, bands at 39 k-points): 21 to 36 s each on 16 vCPUs, summing to 86 s.", "Together these used 2.2 vCPU-hours."]}}